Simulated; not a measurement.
{"formula": "Rb4Ce3USe8", "space_group": "R-3m", "property": "refractive index and optical absorption", "method": {"name": "r²SCAN+rVV10 by independent particles, moved to HSE06's gap, without excitons, local fields, phonons or spin–orbit coupling", "program": "dft", "known_error": "We have no test on magnets, and in our tests on 54 other crystals with direct gaps over 1.2 eV, it missed the refractive index measured below the gap by 3% on average."}, "notes": ["Spin–orbit coupling, which is left out, splits a partly filled f shell, and may change the gap and this spectrum markedly.", "The onsets share the error of HSE06's gap. We have no test on such magnets, and in our tests on four magnetic dioxides of actinides HSE06 missed the measured gap by 0.3 eV on average.", "The remaining notes are on the crystal's structure and ground state.", "r²SCAN leaves the 4f electron of trivalent Ce at the Fermi level, which can make an insulator a metal. A partly filled 4f shell has several states in r²SCAN, and a calculation can end in one that is up to 0.1 eV per atom above the lowest.", "A partly filled 5f shell has several states in r²SCAN, and a calculation can end in one that is up to 0.1 eV per atom above the lowest, with another gap and another ranking of the magnetic orders.", "The ground state's moments on uranium are the spins alone, without the orbital moments that spin–orbit coupling brings. The real moments on uranium, and their order, may be quite different, or they may vanish.", "r²SCAN puts the filled 5f levels of uranium too high and the empty ones too low, so the real gap may be much wider than r²SCAN's.", "r²SCAN+rVV10 can choose the wrong magnetic order, or give one to a crystal that really has none."], "caution": "Some of these results are doubtful; see the notes after them.", "values": {"refractive_index_at_long_wavelengths": 2.3, "electronic_permittivity": 5.3, "refractive_index_at_589_nm": 2.21, "refractive_index_at_589_nm_by_polarisation": {"across c": 2.21, "along c": 2.22}, "birefringence_at_long_wavelengths": 0.214, "birefringence_at_589_nm": 0.004, "abbe_number": null, "onset_of_direct_absorption_at_1_per_μm_eV": 1.23, "onset_above_band_gap_eV": 0.03, "onset_of_direct_absorption_at_10_per_μm_eV": 3.77, "direct_absorption_at_589_nm_per_μm": 2.3, "efficiency_of_an_ideal_solar_cell_0.5_μm_thick_by_direct_absorption_percent": 28.9}, "structure": {"cell": {"a": 8.764, "c": 23.647}, "sites": [["Rb", "3a", 0, 0, 0], ["Rb", "9e", 0.5, 0, 0], ["Ce", "9d", 0.5, 0, 0.5], ["U", "3b", 0, 0, 0.5], ["Se", "6c", 0, 0, 0.2345], ["Se", "18h", 0.1655, 0.8345, 0.5676]], "relaxed_in": "r²SCAN+rVV10", "starting_structure": "a calculated one from the Alexandria database"}, "ground_state": {"method": "r²SCAN+rVV10", "program": "dft", "energy_above_hull_meV_per_atom": 0, "magnetic_order": "ferromagnetic", "kind_of_order_is_decided_in_this_method": false}, "notes_on_the_results": {"notes": ["Every transition is moved up by 0.78 eV, which makes the least direct gap 1.20 eV, as in HSE06. That is also its band gap. The calculated cell is nearly 4 copies of a smaller one, whose bands it folds together, so the least direct gap here may be an indirect gap of that smaller cell.", "The transition across r²SCAN+rVV10's least direct gap, at Γ in this cell's folded zone, is weak: its Kane energy 2|p|²/m is 0.10 eV, as a mean over polarisations (0.14 across c and 0.00 along c). That is summed over the 3 transitions within about 0.03 eV of the lowest. The first transition at that point whose mean Kane energy is 1 eV or more lies 2.47 eV higher.", "The polarisations' onsets lie close together: their spread, from where one reaches 1 per μm to where all do, is 0.04 eV.", "Up to 8 eV, the mean ε₂, smoothed by 0.1 eV, has peaks of 1.8 at 1.4 eV, 6.3 at 4.5 eV and 7.3 at 7.2 eV.", "Light of 589 nm lies above the direct gap, so the index there is the real part of a complex one, which we haven't tested and which can change fast with the wavelength. The mean index rises by 0.0932 from 656 to 486 nm, for an Abbe number of 13.0, which doesn't count, since the crystal absorbs at or near those wavelengths.", "Sunlight (AM1.5G) offers 39.8 mA/cm² above the band gap of 1.20 eV, of which a film 500 nm thick on a mirror, with no reflection at its front, absorbs 34.7. With only the radiative loss of a perfect absorber with that gap, a film's efficiency would be 28.9%. That is as uncertain as the absorption near the edge.", "The shift exceeds the gap that it corrects, so the strength of the absorption near the edge is uncertain. Where that absorption is strong, the index is uncertain too, even at long wavelengths. In a magnet one shift for all transitions is crude, and those within an ion's own shell, which colour many such crystals, are missing. With uranium, spin–orbit coupling could lower the edge by anything from almost nothing to about 1.2 eV, and no value from this spectrum is corrected for that. If p, d or f levels of uranium form a band edge, spin–orbit coupling mixes them, which can brighten a weak or forbidden transition, though not one that parity forbids. r²SCAN+rVV10 misplaces the f levels of Ce and uranium, so the transitions from or to them are unreliable.", "The remaining notes are on the crystal's structure and ground state.", "The magnetic order is undecided, since the lowest states are too close to rank with confidence.", "The gap depends on the order: in r²SCAN+rVV10 and on the same k-points, another state, with opposed spins and no net moment, has a gap that is 0.09 eV wider."]}, "run_times": {"this_property": ["HSE06 single point with band energies (16 atoms, 16 k-points, bands at 2 k-points, spin-polarised): 13 min on 16 vCPUs (Intel Xeon).", "HSE06 single point with band energies (16 atoms, 16 k-points, bands at 2 k-points, spin-polarised): 8.9 min on 32 vCPUs (Intel Xeon).", "PBEsol+U single point, 2 runs (16 atoms, 9 k-points, spin-polarised): 47 s to 5.7 min each on 4 vCPUs (Intel Xeon).", "PBEsol+U search for the lowest filling of the orbitals (16 atoms, 9 k-points, spin-polarised, light settings): 9.5 min on 4 vCPUs (Intel Xeon).", "r²SCAN+rVV10 single point with independent-particle optics, 2 runs (16 atoms, 98 k-points, spin-polarised): 15 min (1 k-point for the optics, 70 empty bands) and 26 min (139 empty bands, k·p interpolation between the k-points) on 16 vCPUs (Intel Xeon).", "Together these used 20 vCPU-hours."]}}